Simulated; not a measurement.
{"film": "amorphous ZrO₂", "gas": "N₂", "method": "Plane-wave PAW DFT in VASP 6.6.1, at Γ, in fixed periodic cells with one neutral molecule or atom of the gas. The learned potential PET-MAD-S 1.6, with D3, proposed the sites and paths, and chose the optimiser's steps. Any structure here was then relaxed on r²SCAN+rVV10's own forces, with a cutoff of 400 eV and VASP's standard PAW datasets for most non-metals. Those settings also gave the vibrations, and leave multiple bonds such as N₂'s about 1% too long. Energies are single points at those structures, with more accurate datasets and a cutoff of 600 eV, in r²SCAN+rVV10, rev-vdW-DF2, PBE0-D3(BJ) and r²SCAN. The last lacks long-range dispersion, and any of them may prefer another site or path than the first's. Spin is assumed to be absent. Energies have no zero-point or thermal term, unless they say so.", "cells": "The film is modelled by 6 periodic cells, with no surface, which were chosen from 12 for a low energy and a wide gap. First the learned potential PET-MAD-S 1.6 quenched them from the melt at a median of about 70 K/ps, with springs to keep hot anions from pairing. r²SCAN, in an earlier build of our DFT code, then aged each by keeping whichever of over 100 local disturbances lowered it, and r²SCAN+rVV10 relaxed it to zero stress. This case tried 5 of them, with their atoms relaxed again in VASP.", "check_against_measurements": "This case has no verdict of its own. r²SCAN+rVV10's medians, with zero-point energy, were compared with measurements by marks that were set beforehand. For He, Ne, H₂, O₂, Ar and N₂ in plain, melt-quenched amorphous SiO₂ they're 0.07 eV from silica glass's heats of solution on average, and five bind too strongly. That passes the mark of 0.1 eV, but is 64% of their mean size, so it shows little more than that they're small. SiO₂ of ordinary density that was built by bond switching does the same.", "known_errors": "These are in r²SCAN+rVV10, with percentages of the values' mean size. A case's cells scatter by 0.12 eV (33%) on average, as a standard deviation, so a median of five is itself rough. In cells of 22 films, nearly all of light elements, eight k-points, relaxing at the final settings, or single points in a second code (our DFT code) each moved the value by at most 0.006 eV (under 2%) on average, as did eight copies of the cell with one molecule, in the learned potential. A harder search from another seed found a site more than 0.05 eV lower in 1 of 30 cells, by 0.38 eV (57% of that one).", "film_alone": {"atoms_in_a_cell": {"O": 72, "Zr": 36}, "density_g_per_cm3": 5.53, "median_gap_at_Γ_eV": {"r²SCAN+rVV10": 4.04, "rev-vdW-DF2": 3.6, "PBE0-D3(BJ)": 5.9, "r²SCAN": 4.06}}, "definitions": "A cell's energy of solution is that of moving one molecule or atom from the vacuum to the lowest site found in that cell, and is negative where it binds. The gas has to stay whole, with no new covalent bond, though it may bind to a metal's ion, and H₂O, NH₃, HF and H₂ to any cation. The potential relaxed it from dozens of starts in each cell, and r²SCAN+rVV10 from the lowest few of those. A real film also has rare sites that cells so small lack, which could hold the first of a gas more tightly. The gas's vibrations are harmonic, with the film held. One whose force constant is negative or under 0.05 eV/Å² is listed as soft, and is raised to that wherever it's used. The film's strain energy is that of its atoms as they stand, with the gas taken away, minus the relaxed film's. Two of the film's atoms count as bonded up to 0.33 Å beyond their covalent radii's sum, but not a metal to a metal, Si or Ge, nor two cations that only share an edge. A bond is listed as broken or made only if their distance also changes by more than 0.5 Å.", "cells_with_a_value": 5, "doubts": ["Some of these results are doubtful; see the notes after them."], "free_gas_in_r²SCAN+rVV10": {"bonds_Å": [1.111], "wavenumbers_per_cm": [2500]}, "median_energy_of_solution_eV": {"r²SCAN+rVV10": 1.07, "rev-vdW-DF2": 1.17, "PBE0-D3(BJ)": 1.15, "r²SCAN": 1.46}, "methods_with_dispersion_agree": {"on_the_sign": true, "spread_eV": 0.1, "as_a_percent_of_r²SCAN+rVV10's": 9}, "r²SCAN+rVV10's_median_with_the_gas's_zero-point_energy_eV": 1.15, "by_cell": {"cell 1": {"energy_above_the_free_gas_eV": {"r²SCAN+rVV10": 1.59, "rev-vdW-DF2": 1.7, "PBE0-D3(BJ)": 1.74, "r²SCAN": 1.97}, "r²SCAN+rVV10": {"zero-point_energy_above_the_free_gas's_eV": 0.08, "gas's_wavenumbers_per_cm": [200, 240, 260, 300, 330, 2400], "gas's_bonds_Å": [1.117], "nearest_contacts_Å": "N···Zr 2.43, N···O 2.47, N···O 2.48, N···O 2.50, N···O 2.54, N···O 2.63", "gas's_Bader_charge": -0.14, "from_its_centre_to_the_untouched_film's_nearest_atom_Å": 0.74, "film's_largest_move_Å": "O 1.95", "film's_strain_energy_eV": 1.3, "part_of_that_which_stays_once_the_film_is_relaxed_without_the_gas_eV": 0.23, "film's_bonds_changed": {"broken": {"Zr–O": 5}, "made": {"Zr–O": 8}}, "gas's_atoms_from_its_centre_Å": "N -0.38 -0.14 -0.39; N 0.38 0.14 0.39", "film's_atoms_within_4_Å_of_that_centre": "O 1.38 -0.13 -2.22; O 0.28 2.61 0.46; O 2.03 -1.73 0.24; O -2.63 0.19 0.61; O -0.84 -2.47 1.10; Zr -0.65 2.40 -1.40; Zr 2.00 1.74 1.24; O -0.08 -0.74 2.83; O -0.26 -2.46 -1.60; Zr -0.49 -0.95 -2.98; Zr -2.04 -0.83 2.30; O -0.97 1.06 -2.96; O 3.23 0.77 -0.27; Zr 3.11 -1.00 -1.36; O -2.49 2.50 -0.69; O -2.98 -1.54 -1.44; O 2.80 0.01 2.36; O -2.05 1.25 2.77; Zr 1.14 -3.48 -0.53; Zr -2.15 -3.10 -0.33; O 1.32 2.70 -2.40; O 1.21 1.93 3.18; Zr -3.09 2.16 1.31"}}, "cell 2": {"energy_above_the_free_gas_eV": {"r²SCAN+rVV10": 1.07, "rev-vdW-DF2": 1.16, "PBE0-D3(BJ)": 1.13, "r²SCAN": 1.46}, "r²SCAN+rVV10": {"zero-point_energy_above_the_free_gas's_eV": 0.07, "gas's_wavenumbers_per_cm": [170, 210, 250, 290, 330, 2450], "gas's_bonds_Å": [1.114], "nearest_contacts_Å": "N···O 2.41, N···O 2.43, N···Zr 2.44, N···O 2.46, N···O 2.61, N···O 2.64", "gas's_Bader_charge": -0.12, "from_its_centre_to_the_untouched_film's_nearest_atom_Å": 2.06, "film's_largest_move_Å": "O 0.63", "film's_strain_energy_eV": 0.57, "film's_bonds_changed": {"made": {"Zr–O": 1}}, "gas's_atoms_from_its_centre_Å": "N -0.28 0.12 0.46; N 0.28 -0.12 -0.46", "film's_atoms_within_4_Å_of_that_centre": "O -1.35 -1.63 -1.53; O 1.09 -0.87 2.21; O -0.40 2.50 0.85; Zr -1.97 1.43 1.64; O -2.84 -0.33 0.75; O 2.88 -0.58 -0.39; O 1.63 1.92 -1.60; O 1.16 -0.72 -2.96; Zr -2.33 -2.46 0.02; Zr 2.93 -0.46 1.69; Zr 0.35 3.31 -0.86; O -0.46 -3.45 0.47; Zr -0.98 -0.91 -3.27; Zr 0.35 -2.72 2.23; O 2.94 1.71 1.08; O -1.53 -2.00 2.64; O -2.48 0.64 -2.60; O 1.39 -3.09 -1.79; O -1.34 0.85 3.54; Zr 2.85 -1.69 -2.15; Zr -3.79 0.55 -1.05; O -1.21 3.17 -2.08"}}, "cell 3": {"energy_above_the_free_gas_eV": {"r²SCAN+rVV10": 0.95, "rev-vdW-DF2": 1.07, "PBE0-D3(BJ)": 0.96, "r²SCAN": 1.32}, "r²SCAN+rVV10": {"zero-point_energy_above_the_free_gas's_eV": 0.09, "gas's_wavenumbers_per_cm": [210, 220, 300, 340, 370, 2440], "gas's_bonds_Å": [1.115], "nearest_contacts_Å": "N···Zr 2.41, N···O 2.45, N···O 2.45, N···O 2.49, N···O 2.54, N···O 2.57", "gas's_Bader_charge": -0.13, "from_its_centre_to_the_untouched_film's_nearest_atom_Å": 2.01, "film's_largest_move_Å": "O 0.52", "film's_strain_energy_eV": 0.47, "film's_bonds_changed": "none", "gas's_atoms_from_its_centre_Å": "N -0.51 -0.15 0.18; N 0.51 0.15 -0.18", "film's_atoms_within_4_Å_of_that_centre": "O -0.91 -1.02 -2.12; O -0.81 0.83 2.40; O -0.57 -2.57 0.53; O 0.81 2.68 0.16; O -1.95 2.07 0.23; O 2.43 0.63 1.40; O 2.33 -1.74 -0.27; Zr 2.45 1.51 -0.60; Zr -2.12 -2.07 -0.92; O 0.75 1.81 -2.42; Zr -0.82 2.83 -1.26; Zr 0.87 2.00 2.43; Zr 0.13 -0.11 -3.47; O -3.44 -0.39 -0.63; Zr 1.18 -3.42 0.04; O 3.34 0.29 -1.86; O -2.33 1.95 -2.37; O -3.08 -2.32 0.93; Zr -2.57 1.99 2.30"}}, "cell 4": {"energy_above_the_free_gas_eV": {"r²SCAN+rVV10": 1.06, "rev-vdW-DF2": 1.17, "PBE0-D3(BJ)": 1.15, "r²SCAN": 1.46}, "r²SCAN+rVV10": {"zero-point_energy_above_the_free_gas's_eV": 0.08, "gas's_wavenumbers_per_cm": [130, 220, 260, 340, 400, 2430], "gas's_bonds_Å": [1.116], "nearest_contacts_Å": "N···O 2.24, N···Zr 2.49, N···O 2.55, N···O 2.56, N···O 2.58, N···O 2.58", "gas's_Bader_charge": -0.14, "from_its_centre_to_the_untouched_film's_nearest_atom_Å": 2.21, "film's_largest_move_Å": "O 0.30", "film's_strain_energy_eV": 0.36, "film's_bonds_changed": "none", "gas's_atoms_from_its_centre_Å": "N 0.23 0.49 0.13; N -0.23 -0.49 -0.13", "film's_atoms_within_4_Å_of_that_centre": "O 2.43 0.11 -0.05; O -2.58 0.49 -0.14; O -1.59 -0.86 2.03; O -0.70 2.34 -1.39; O 0.83 -2.45 1.19; Zr -2.40 -1.63 0.31; O -0.02 0.12 -2.97; O -1.06 2.38 1.42; Zr -1.96 0.80 -2.17; O -2.09 -1.35 -1.95; O 0.38 0.34 3.31; O 2.31 -2.19 -1.15; Zr 2.72 -1.59 1.28; Zr -2.41 1.23 2.23; Zr -0.07 -1.72 3.05; Zr 0.20 3.48 0.38; O 1.87 2.83 -0.90; Zr 0.81 2.17 -2.75; O 1.82 2.69 1.72; O -1.37 -3.44 0.16; Zr 3.30 -0.40 -1.79; Zr 3.30 1.88 0.53; O 3.09 0.33 2.34; Zr 0.75 -3.80 -0.44"}}, "cell 5": {"energy_above_the_free_gas_eV": {"r²SCAN+rVV10": 1.18, "rev-vdW-DF2": 1.27, "PBE0-D3(BJ)": 1.38, "r²SCAN": 1.56}, "r²SCAN+rVV10": {"zero-point_energy_above_the_free_gas's_eV": 0.08, "gas's_wavenumbers_per_cm": [170, 210, 230, 310, 400, 2410], "gas's_bonds_Å": [1.117], "nearest_contacts_Å": "N···O 2.28, N···Zr 2.47, N···O 2.50, N···Zr 2.58, N···O 2.59, N···O 2.63", "gas's_Bader_charge": -0.15, "from_its_centre_to_the_untouched_film's_nearest_atom_Å": 2.19, "film's_largest_move_Å": "O 0.44", "film's_strain_energy_eV": 0.5, "film's_bonds_changed": "none", "gas's_atoms_from_its_centre_Å": "N 0.11 0.26 -0.48; N -0.11 -0.26 0.48", "film's_atoms_within_4_Å_of_that_centre": "O 2.29 0.91 -0.69; O -2.55 0.21 0.19; O -1.05 -2.51 -0.49; O 1.58 -2.19 0.77; Zr -1.91 -0.32 2.18; Zr -1.76 2.41 0.29; O 0.35 2.99 0.36; O -0.99 -0.77 -2.77; Zr 0.94 2.43 -1.60; O -1.35 1.68 2.22; O 1.41 -1.89 -2.01; O -1.09 2.46 -1.61; Zr 2.87 -1.09 -0.68; Zr -2.53 -1.26 -1.39; O 0.03 -0.89 3.11; Zr 0.75 -3.48 -0.76; O 2.74 0.47 2.48; O 1.15 1.15 -3.36; Zr 0.93 -0.82 -3.66"}}}, "notes_on_the_results": {"doubts": ["The gas broke up or bonded to the film in 56 of the learned potential's 1238 relaxations to a site. Those runs are left out. Many starts force it into tight places, so that share isn't a likelihood. Such a reaction could hold it more tightly, or carry it through in another form."]}, "run_times": ["r²SCAN+rVV10 relaxation and vibrations of the free gas, in VASP (2 atoms): 443 s on 16 vCPUs (Intel Xeon).", "single points in r²SCAN+rVV10, then rev-vdW-DF2, then r²SCAN, then PBE0-D3(BJ), in VASP, 16 runs (2 to 110 atoms): 156 to 5,860 s each on 16 vCPUs (AMD EPYC, Intel Xeon).", "r²SCAN+rVV10 relaxation of the film alone, in VASP, 14 runs (108 atoms): 256 to 1,586 s each on 16 vCPUs (AMD EPYC, Intel Xeon).", "the search for sites and paths with the learned potential PET-MAD-S 1.6, 5 runs (110 atoms): 6,980 to 12,054 s each on 16 vCPUs (AMD EPYC, Intel Xeon).", "r²SCAN+rVV10 relaxation of the gas at a site, in VASP, 12 runs (110 atoms): 341 to 770 s each on 16 vCPUs (AMD EPYC, Intel Xeon).", "r²SCAN+rVV10 search for the saddle at a top, in VASP, 41 runs (110 atoms): 626 to 4,678 s each on 16 vCPUs (AMD EPYC, Intel Xeon).", "r²SCAN+rVV10 second search for a saddle, with the electrons converged to 1e-7 eV, in VASP, 4 runs (110 atoms): 1,096 to 3,235 s each on 16 vCPUs (Intel Xeon).", "r²SCAN+rVV10 relaxations from both sides of the highest top, in VASP, 5 runs (110 atoms): 1,550 to 3,385 s each on 16 vCPUs (AMD EPYC, Intel Xeon).", "single points in r²SCAN+rVV10, in VASP, 10 runs (108 atoms): 287 to 845 s each on 16 vCPUs (AMD EPYC, Intel Xeon).", "r²SCAN+rVV10 vibrations of the gas in the held film, in VASP, 10 runs (110 atoms): 911 to 1,591 s each on 16 vCPUs (AMD EPYC, Intel Xeon)."]}